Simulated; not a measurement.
{"formula": "Ba2VN3", "space_group": "Cmcm", "property": "orbital make-up of the electronic states", "method": {"name": "r²SCAN, with Löwdin's projections of the states", "program": "our DFT code", "known_error": "In our tests on 61 crystals, our DFT code and VASP agreed within 0.05 eV on a centre and 1 point on a share nine times in ten, but another choice of orbitals often changes a share by 10 to 60% of itself, and typically moves a centre by 0.1 eV, or by 0.3 for an early metal's d and 0.7 for a metal's p."}, "notes": ["Our DFT code projects the states on free atoms' orbitals, made orthogonal by Löwdin's method, and our own script averages over energy, so counts and shares are approximate.", "A shell's centre is the mean energy of the middle 80% of its filled states, over all its element's atoms, and its marks are the means around their 10% and 90% points. Its count includes its share of the bonds, so a formally empty shell has one too.", "What a shell has below the lowest energy that is counted, as in the 2s bands of N, O and F, is left out, so its count can be short.", "Energies are from the valence-band top, and states are counted down to −12 eV, or −17 for Ba 5p. A shell may have gaps between its marks, so its centre is a mean and needn't be a level. Weight in a distant band can pull a mark far out, and the centre too.", "The shares of the highest filled and the lowest empty state are means over any states that are degenerate with them. Those within 0.3 eV can differ, since a flatter band nearby can outweigh that state.", "The rest of the states lies in shells that aren't named, such as most elements' outer s, or in no orbital, as between the atoms. Most metals' empty p shells aren't projected on, so their neighbours' counts and shares take in part of that weight.", "The empty d shell of Ba is projected on for the shares, and not for the counts.", "The d shell of Ba is wide enough to take in part of the neighbours' states, so its weight in the filled states can be too high.", "These states are calculated without spin–orbit coupling, which would split Ba 5p.", "The remaining notes are on the crystal's structure and ground state.", "The gap in r²SCAN is typically 20 to 30% too narrow, by our tests."], "caution": "The crystal's structure or ground state is in some doubt; see the notes after the results.", "values": {"filled_shells": {"Ba 5p": {"electrons_per_atom": 5.9, "centre_eV": -12.25, "lower_mark_eV": -13.8, "upper_mark_eV": -11.2}, "V 3d": {"electrons_per_atom": 3.3, "centre_eV": -2.78, "lower_mark_eV": -4.6, "upper_mark_eV": -1.7}, "N 2p": {"electrons_per_atom": 4.4, "centre_eV": -1.94, "lower_mark_eV": -3.5, "upper_mark_eV": -0.4}}, "shares_within_0.3_eV_of_the_valence_band_top_percent": {"N 2p": 86, "Ba 5d": 9, "V 3d": 1, "the rest": 4}, "shares_within_0.3_eV_of_the_conduction_band_bottom_percent": {"V 3d": 71, "Ba 5d": 16, "N 2p": 7, "the rest": 6}, "shares_of_the_highest_filled_state_percent": {"N 2p": 86, "Ba 5d": 10, "the rest": 4}, "shares_of_the_lowest_empty_state_percent": {"V 3d": 73, "Ba 5d": 21, "N 2p": 1, "the rest": 5}}, "structure": {"cell": {"a": 12.032, "b": 6.5, "c": 5.849}, "sites": [["Ba", "8g", 0.1498, 0.272, 0.25], ["V", "4c", 0, 0.8258, 0.25], ["N", "4a", 0, 0, 0], ["N", "8g", 0.1256, 0.6825, 0.25]], "relaxed_in": "r²SCAN", "starting_structure": "a guess, made by putting other elements into another crystal's structure, and relaxing or resizing it with learned potentials"}, "ground_state": {"method": "r²SCAN", "program": "our DFT code", "energy_above_hull_meV_per_atom": 66, "magnetic_order": "none"}, "notes_on_the_results": {"notes": ["The highest energy at which Ba 5p holds most of the states is −10.97 eV, and the next band begins 7.25 eV above that.", "The remaining notes are on the crystal's structure and ground state.", "The crystal lies 66 meV per atom above another structure of this formula, one from the Materials Project in space group Cmce."]}, "run_times": {"this_property": ["Our DFT code, r²SCAN single point with density of states, 2 runs (12 atoms, 5×5×5 k-mesh, 10×10×10 k-mesh for the density of states): 16 to 23 s each on 16 vCPUs (AMD EPYC).", "Of these, the runs added for the analysis of the shells (methods run: r²SCAN) used 4.3 vCPU-minutes.", "Of these, the runs added for the analysis of the band edges (methods run: r²SCAN) used 6.1 vCPU-minutes.", "A calculation may also rest on runs that weren't added for it."]}}